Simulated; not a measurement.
{"formula": "K3TlTe4", "space_group": "Immm", "property": "relaxed structure and formation energy", "method": {"name": "r²SCAN+rVV10", "program": "our DFT code"}, "notes": ["A learned potential took the relaxation's first steps, and DFT finished it. No distortion of lower symmetry was looked for, except any that an order of spins or orbitals brings, so the crystal may be unstable against one.", "The values with spin–orbit coupling rest on a further run, with no atom moved. All the others leave it out. In our tests on six compounds, our DFT code and VASP differed by 0.01 eV per atom on average in the coupling's effect on the formation energy.", "The hull is built from a list of measured and predicted phases of these elements, in the same method. Most of those were relaxed by a learned potential and then loosely by DFT, which in a few left the potential's cell as it was.", "Without spin–orbit coupling, which lowers free atoms of Tl, Pb, Bi and Po, the cohesive energy is too high.", "A label such as K1 counts that element's sites, in the structure's order.", "The formation energy is relative to bcc K, hcp Tl and trigonal Te.", "Our list of phases has no other structure of this formula, so none was compared."], "caution": "Some of these results are doubtful; see the notes after them.", "structure": {"cell": {"a": 5.019, "b": 6.956, "c": 19.156}, "sites": [["K", "2a", 0, 0, 0], ["K", "4j", 0.5, 0, 0.2979], ["Tl", "2c", 0.5, 0.5, 0], ["Te", "8l", 0, 0.2991, 0.3734]], "relaxed_in": "r²SCAN+rVV10", "before_relaxation": {"source": "a calculated one from the Alexandria database", "space_group": "Immm", "cell": {"a": 5.224, "b": 6.965, "c": 19.5}, "sites": [["K", "2a", 0, 0, 0], ["K", "4j", 0.5, 0, 0.2985], ["Tl", "2c", 0.5, 0.5, 0], ["Te", "8l", 0, 0.2973, 0.3731]]}}, "values": {"formation_energy_eV_per_atom": -0.736, "energy_above_hull_meV_per_atom": 103, "cohesive_energy_eV_per_atom": 2.63, "band_gap_eV": 0.0, "states_at_fermi_level_per_eV_per_atom": 0.1, "unenhanced_sommerfeld_coefficient_mJ_per_K2_per_mol_of_atoms": 0.22, "density_g_per_cm3": 4.13, "volume_Å3_per_atom": 41.8, "magnetic_order": "none", "formation_energy_with_spin_orbit_eV_per_atom": -0.726, "band_gap_with_spin_orbit_eV": 0.0, "states_at_fermi_level_with_spin_orbit_per_eV_per_atom": 0.16, "dimensions_of_bonding": 3, "is_polar": false, "nearest_neighbours_Å": {"Te–Te": 2.79, "Tl–Te": 3.2, "K–Te": 3.57}, "neighbours": {"K1": "8 Te at 3.76 Å", "K2": "6 Te at 3.57 Å", "Tl": "4 Te at 3.20 Å [TlTe₄ square, angles 81 to 99°]", "Te": "1 Te at 2.79 Å, 1 Tl at 3.20 Å and 5 K (3 at 3.57 and 2 at 3.76 Å)"}, "lowest_mixture_of_other_formulas": [{"formula": "K2Te2", "space_group": "Pbam", "share_of_atoms": 0.55, "formation_energy_eV_per_atom": -1.014, "structure_is_by_analogy": true}, {"formula": "K2Te3", "space_group": "Pnma", "share_of_atoms": 0.25, "formation_energy_eV_per_atom": -0.858, "structure_is_from": "the Materials Project"}, {"formula": "Tl5Te3", "space_group": "I4/mcm", "share_of_atoms": 0.2, "formation_energy_eV_per_atom": -0.338, "structure_is_from": "the Materials Project"}], "energy_above_that_mixture_meV_per_atom": 103}, "notes_on_the_results": {"notes": ["The states at the Fermi level are averaged over about 0.1 eV. Its bands overlap so little that this average may be what gives it most of them, so they and the Sommerfeld coefficient are only rough.", "No moments survive from a start with parallel spins.", "Any gap is under 0.05 eV, as the valence and conduction bands touch or nearly do. They are at most 0.02 eV apart.", "With spin–orbit coupling it has no gap, as the valence and conduction bands overlap by at least 0.08 eV.", "Its bands, in r²SCAN+rVV10, touch or overlap only slightly, and that functional can close a real gap."], "on_the_method": {"known_error": "On compounds with a large volume per atom in our tests, it missed measured formation enthalpies by 0.06 eV per atom and volumes by 1.7% on average. Its competing phases and elements may have used any of our builds. Put on one zero, their energies agreed within 0.13 meV per atom in nine of ten, but about one magnetic run in fifty ended in another state."}}, "run_times": {"relaxation_and_ground_state": ["The learned potential PET-MAD, first guess at the structure, which DFT may not use (8 atoms): 10 s on 4 vCPUs (AMD EPYC).", "Our DFT code, r²SCAN+rVV10 single point, 2 runs (8 atoms): 15 s (36 k-points, spin-polarised) and 15 s (135 k-points, light settings) on 4 vCPUs (Intel Xeon).", "Our DFT code, r²SCAN+rVV10 single point (8 atoms, 135 k-points, spin-polarised, light settings): 7 s on 16 vCPUs (Intel Xeon).", "Our DFT code, r²SCAN+rVV10 relaxation, 2 runs (8 atoms): 13 s (144 k-points, 7 steps) and 64 s (288 k-points, 6 steps) on 16 vCPUs (Intel Xeon).", "Our DFT code, r²SCAN+rVV10 single point with band energies, 2 runs (8 atoms, 128 k-points): 22 s (bands at 164 k-points) and 23 s (bands at 408 k-points) on 16 vCPUs (Intel Xeon).", "Our DFT code, r²SCAN+rVV10 single point with band energies (8 atoms, 128 k-points, bands at 9 k-points): 17 s on 4 vCPUs (Intel Xeon).", "Our DFT code, r²SCAN+rVV10 single point with density of states (8 atoms, 72 k-points, 576-point k-mesh for the density of states): 7 s on 16 vCPUs (AMD EPYC).", "Our DFT code, r²SCAN+rVV10+SOC single point with density of states (8 atoms, 72 k-points, 576-point k-mesh for the density of states): 23 s on 16 vCPUs (Intel Xeon).", "Our DFT code, r²SCAN+rVV10+SOC single point with band energies (8 atoms, 72 k-points, bands at 11 k-points): 15 s on 16 vCPUs (Intel Xeon).", "Together these used 50 vCPU-minutes."]}}